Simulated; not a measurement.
{"formula": "Y2Ga2Te", "space_group": "R-3m", "property": "relaxed structure and formation energy", "method": {"name": "r²SCAN", "program": "dft", "known_error": "On compounds other than oxides and halides in our tests, it missed measured formation enthalpies by 0.06 eV per atom and volumes by 1.6% on average. Its competing phases and elements may have used any of our builds. Put on one zero, their energies agreed within 0.13 meV per atom in nine of ten, but about one magnetic run in fifty ended in another state."}, "notes": ["A learned potential took the relaxation's first steps, and DFT finished it. No distortion of lower symmetry was looked for, except any that an order of spins or orbitals brings, so the crystal may be unstable against one.", "The values with spin–orbit coupling rest on a further run, with no atom moved. All the others leave it out.", "The hull is built from a list of measured and predicted phases of these elements, in the same method. Most of those were relaxed by a learned potential and then loosely by DFT, which in a few left the potential's cell as it was.", "In our tests the cohesive energies of 22 transition metals missed by 0.4 eV per atom on average, and a compound carries its elements' errors in proportion.", "The states at the Fermi level are averaged over about 0.1 eV.", "The formation energy is relative to hcp Y (ferromagnetic in r²SCAN, unlike the real metal; the moments lower that metal by about 40 meV per Y atom), α-Ga and trigonal Te.", "Our list of phases has no other structure of this formula, so none was compared."], "values": {"formation_energy_eV_per_atom": -1.162, "energy_above_hull_meV_per_atom": 0, "cohesive_energy_eV_per_atom": 4.4, "band_gap_eV": 0.0, "states_at_fermi_level_per_eV_per_atom": 0.16, "unenhanced_sommerfeld_coefficient_mJ_per_K2_per_mol_of_atoms": 0.38, "density_g_per_cm3": 6.07, "volume_Å3_per_atom": 24.35, "magnetic_order": "none", "formation_energy_with_spin_orbit_eV_per_atom": -1.159, "band_gap_with_spin_orbit_eV": 0.0, "states_at_fermi_level_with_spin_orbit_per_eV_per_atom": 0.16, "dimensions_of_bonding": 3, "is_polar": false, "nearest_neighbours_Å": {"Ga–Ga": 2.5, "Y–Ga": 2.96, "Y–Te": 3.13}, "neighbours": {"Y": "6 Ga (3 at 2.96 and 3 at 3.37 Å) and 3 Te at 3.13 Å", "Ga": "3 Ga at 2.50 Å and 6 Y (3 at 2.96 and 3 at 3.37 Å)", "Te": "6 Y at 3.13 Å [TeY₆ octahedron, angles 84 to 96°]"}, "lowest_mixture_of_other_formulas": [{"formula": "YGa2", "space_group": "P6/mmm", "share_of_atoms": 0.557, "formation_energy_eV_per_atom": -0.773, "structure_is_from": "the Materials Project"}, {"formula": "Y6GaTe5", "space_group": "C2/m", "share_of_atoms": 0.343, "formation_energy_eV_per_atom": -1.481, "structure_is_from": "Alexandria"}, {"formula": "Y3Te4", "space_group": "C2/m", "share_of_atoms": 0.1, "formation_energy_eV_per_atom": -1.682, "structure_is_by_analogy": true}], "energy_above_that_mixture_meV_per_atom": -56}, "structure": {"cell": {"a": 4.189, "c": 24.037}, "sites": [["Y", "6c", 0, 0, 0.4158], ["Ga", "6c", 0, 0, 0.1798], ["Te", "3a", 0, 0, 0]], "relaxed_in": "r²SCAN", "before_relaxation": {"source": "a guess, made by putting other elements into another crystal's structure, and relaxing or resizing it with learned potentials", "space_group": "R-3m", "cell": {"a": 4.197, "c": 24.027}, "sites": [["Y", "6c", 0, 0, 0.4161], ["Ga", "6c", 0, 0, 0.1801], ["Te", "3a", 0, 0, 0]]}}, "notes_on_the_results": {"notes": ["Through its 3 Te, Y shares edges with 3 Y, and corners with 9 Y (Y–Te–Y 84 to 180°). That count leaves out Ga.", "The relaxed crystal is itself among the listed phases, one built by analogy with a form of Sm₂Ga₂Te.", "No lower state came from starting with parallel spins.", "Its electrons could fill whole bands, but these overlap the next by at least 1.09 eV."]}, "run_times": {"relaxation_and_ground_state": ["The learned potential PET-MAD, first guess at the structure, which DFT may not use (5 atoms): 9 s on 4 vCPUs (AMD EPYC).", "r²SCAN single point, 5 runs (5 atoms): from 6 s (338 k-points, light settings) to 13 s (722 k-points) on 4 vCPUs (AMD EPYC), summing to 49 s.", "r²SCAN relaxation (5 atoms, 392 k-points, 5 steps): 17 s on 4 vCPUs (AMD EPYC).", "r²SCAN single point with band energies (5 atoms, 400 k-points, bands at 213 k-points): 16 s on 4 vCPUs (AMD EPYC).", "r²SCAN single point with density of states (5 atoms, 196 k-points, 1,568-point k-mesh for the density of states): 15 s on 4 vCPUs (AMD EPYC).", "r²SCAN+SOC single point with density of states (5 atoms, 196 k-points, 1,568-point k-mesh for the density of states): 13 s on 16 vCPUs (AMD EPYC).", "Together these used 11 vCPU-minutes."]}}